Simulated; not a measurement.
{"material": "amorphous SiO₂/largely crystalline HfO₂ with an oxide layer of 50% B and 50% La", "family": "dipole layers between amorphous silica and largely crystalline hafnia", "design": {"dopant": "B", "codopant": "La", "share": 50}, "added_cations_1e14_per_cm2": {"B": 3.63, "La": 3.63}, "method": "Learned potentials made this structure. NEP89 quenched the two films, and PET-MAD relaxed them, and then, with every mass set to 25 u, melted the middle of the stack at 5000 K, held it at 3200 K for 4.5 ps, cooled it to 1400 K in 9 ps and then to 100 K, and relaxed it. r²SCAN at 500 eV (PAW, Γ point, dipole correction) then relaxed it for up to 12 steps, towards 0.12 eV/Å. Atoms tagged 0 stayed where the potentials put them, and those tagged 2 moved as one body. The undoped stacks' and crystalline oxides' values were calculated beforehand in the DFT code, with the same PAW files. A threshold shift is the vacuum step of a blank, which is the same stack with a layer of HfO₂, less this stack's.", "check_against_measurements": "This method missed its check: for six elements, differences between mean shifts were 0.32 V off, where 0.25 was allowed and predicting no change gives 0.44. That supports a large change's direction, and not its size. The other quantities are unchecked.", "limits": "There is no silicon channel, gate metal or fixed charge, and the layer was put at the interface by hand. The potentials have no explicit long-range electrostatics. PET-MAD's energies favour large dipoles more than r²SCAN's do, so it probably exaggerates differences between layers. The slab's free faces can set its gap. The melt's height is fixed by an assumed volume for each oxide, which the added thickness mostly repeats.", "note": "This is one small glass. Its step scatters from glass to glass by 0.6 to 1.2 V, depending on the layer, so only the mean of many is a prediction. A state's shares are as the DFT code divides it among the atoms, and another division would give other shares.", "zero_of_the_shifts": "The blank only adds HfO₂ to HfO₂, which should shift nothing, yet its vacuum step lies 0.26 ± 0.05 V from that of the stack with no layer, for an unknown cause. So the zero of these shifts is unsure by about that much, and those from the blank were mostly more negative than the measured ones.", "threshold_shift_of_all_cells_V": {"mean": -0.439, "standard_error": 0.071, "cells": 127, "mean_from_the_stack_with_no_layer": -0.179}, "r2SCAN": {"vacuum_step_hafnia_less_silica_eV": 1.381, "slab_gap_eV": 1.916, "highest_filled_state_shares": {"O": 0.91, "Si": 0.0, "Hf": 0.01, "La": 0.07, "B": 0.02}, "lowest_empty_state_shares": {"O": 0.56, "Si": 0.44, "Hf": 0.0, "La": 0.0, "B": 0.0}, "threshold_shift_V": -3.021, "largest_force_left_eV_per_angstrom": 0.119, "dopants": {"B": {"effective_coordination_number": 2.88, "oxygen_bond_angstrom": 1.368, "share_of_its_oxygens_on_Si": 0.5, "share_of_its_oxygens_on_Hf": 0.17}, "La": {"effective_coordination_number": 4.86, "oxygen_bond_angstrom": 2.409, "share_of_its_oxygens_on_Si": 0.25, "share_of_its_oxygens_on_Hf": 0.6}}, "Si_O_Si_bridges": 43, "oxygens_on_one_Si": 9, "O_O_bonds": 0}, "HSE06_on_that_structure": {"vacuum_step_hafnia_less_silica_eV": 1.313, "slab_gap_eV": 2.927}, "structure_from_the_learned_potentials": {"cell_angstrom": [10.5, 10.5, 29.0], "elements": "O O Si O Si O Si O O O O Si O Si O O Si O O O O O O Si O O O O Si O O O Si Si Si O O Si O O Si O Si O O Si Si O O Si O Si Si O Si Si O O O O O O O O O O O Si O O Si Si O O Hf Hf O O O Hf Hf O O O O Hf Hf O Hf O Hf Hf O O O O O O O Hf Hf O O O O O O O O O Hf Hf O O O Hf Hf O O Hf O Hf O O O O Hf O Hf Hf O Hf Hf O O O O O Hf O Hf O O O O O O O La O O B La O O B La B O La O O O B", "tags": "00001100111011010101000000110000100001011011001110101111010001100100101011122122111212212221211121221111211112211212122221222111222112221212122111111111111111111111", "positions_angstrom": [[2.664, 7.051, 7.479], [5.564, 3.476, 7.95], [6.219, 0.589, 6.98], [2.446, 10.055, 8.89], [6.44, 1.814, 12.378], [7.187, 9.729, 10.024], [6.163, 3.412, 6.45], [1.375, 8.033, 5.446], [7.461, 8.45, 12.341], [6.895, 7.056, 10.149], [0.066, 8.057, 12.151], [8.824, 4.387, 7.268], [4.49, 6.233, 12.196], [7.819, 9.771, 13.199], [7.292, 1.156, 8.092], [2.336, 4.112, 12.298], [5.41, 6.345, 5.956], [3.744, 7.203, 9.771], [6.736, 7.254, 5.647], [0.204, 1.939, 12.052], [0.376, 8.959, 7.698], [8.032, 5.595, 7.948], [9.531, 3.603, 8.508], [0.558, 3.048, 8.53], [3.46, 4.846, 8.529], [6.916, 9.828, 6.246], [5.306, 2.59, 13.187], [6.276, 1.543, 10.727], [0.179, 8.973, 6.099], [4.008, 6.889, 5.262], [3.392, 2.081, 8.55], [5.607, 4.732, 5.632], [2.543, 3.125, 11.032], [7.649, 8.38, 6.438], [3.836, 6.4, 8.406], [9.908, 4.815, 6.127], [5.872, 1.86, 5.983], [1.387, 8.784, 12.811], [5.21, 6.528, 7.555], [1.225, 7.776, 9.866], [9.176, 1.481, 11.795], [7.77, 8.082, 8.048], [4.006, 7.503, 11.411], [9.42, 6.784, 9.922], [9.162, 8.438, 5.8], [3.307, 0.58, 7.928], [8.05, 6.828, 9.032], [1.37, 8.773, 14.435], [7.994, 2.411, 12.413], [0.934, 4.253, 6.022], [2.518, 1.622, 11.645], [4.21, 3.451, 8.814], [7.368, 0.82, 9.726], [6.572, 0.348, 13.179], [1.589, 8.71, 8.696], [6.659, 8.484, 10.931], [0.987, 2.714, 5.4], [4.047, 3.436, 10.447], [1.383, 4.032, 7.551], [1.86, 5.415, 5.388], [4.829, 0.07, 7.676], [1.319, 3.175, 9.937], [8.861, 1.294, 10.195], [2.594, 0.757, 6.473], [7.766, 3.491, 6.468], [9.051, 0.031, 12.489], [0.278, 0.039, 5.593], [2.464, 6.873, 5.859], [5.105, 8.694, 11.259], [0.528, 1.597, 7.782], [0.176, 7.022, 10.922], [1.073, 1.298, 6.252], [6.738, 7.452, 16.517], [4.717, 1.68, 18.054], [9.571, 5.19, 19.298], [2.468, 8.714, 23.317], [0.998, 8.717, 21.924], [9.866, 1.58, 17.828], [8.968, 8.725, 21.716], [2.47, 1.712, 23.316], [8.996, 8.522, 19.582], [6.402, 0.198, 16.456], [0.273, 4.863, 17.732], [1.322, 10.465, 23.738], [9.963, 10.446, 19.935], [2.469, 5.21, 23.314], [10.386, 3.463, 22.201], [4.955, 3.357, 20.108], [7.723, 5.216, 23.301], [3.767, 6.963, 23.687], [5.132, 6.964, 22.211], [3.37, 1.654, 19.602], [3.766, 10.463, 23.692], [7.089, 8.948, 19.183], [1.827, 8.739, 17.906], [0.61, 10.442, 15.98], [8.969, 1.714, 21.719], [7.21, 1.389, 18.938], [1.001, 5.213, 21.918], [5.13, 10.464, 22.214], [3.679, 5.336, 19.509], [4.76, 0.022, 20.087], [2.198, 10.458, 19.756], [2.457, 6.858, 19.742], [3.715, 8.718, 21.731], [8.048, 3.794, 19.018], [10.238, 6.992, 20.088], [4.68, 8.682, 18.093], [2.937, 5.374, 17.518], [6.244, 8.715, 21.918], [5.133, 3.463, 22.211], [1.914, 3.641, 17.416], [2.558, 3.579, 19.363], [6.246, 1.712, 21.924], [10.288, 3.434, 20.124], [10.388, 6.964, 22.2], [3.244, 8.647, 19.561], [9.019, 6.968, 23.669], [6.576, 10.462, 23.736], [7.721, 8.716, 23.303], [8.972, 5.216, 21.716], [6.175, 3.282, 18.484], [1.322, 3.464, 23.738], [9.018, 10.467, 23.679], [3.718, 1.711, 21.73], [2.072, 1.606, 17.865], [0.822, 10.5, 18.088], [5.49, 5.207, 18.309], [7.724, 1.713, 23.307], [10.384, 10.467, 22.204], [3.766, 3.46, 23.687], [8.511, 8.143, 16.189], [9.03, 1.92, 19.582], [6.246, 5.216, 21.917], [6.577, 3.468, 23.732], [1.325, 6.962, 23.732], [4.975, 7.001, 20.103], [9.017, 3.466, 23.672], [6.186, 7.127, 18.38], [3.718, 5.21, 21.731], [5.895, 10.376, 18.355], [1.0, 1.715, 21.922], [6.578, 6.966, 23.731], [8.3, 9.467, 14.693], [2.87, 10.473, 15.138], [8.152, 6.668, 18.772], [1.848, 5.875, 13.779], [6.403, 3.023, 16.476], [1.428, 6.936, 16.42], [8.262, 3.324, 15.114], [2.698, 8.186, 12.084], [1.619, 5.294, 12.617], [4.314, 4.759, 13.943], [0.812, 5.678, 11.507], [3.015, 3.318, 15.726], [7.044, 3.826, 15.441], [4.459, 1.484, 15.528], [1.324, 1.116, 12.059], [9.457, 9.128, 17.697], [8.435, 1.313, 16.004], [1.249, 10.33, 12.403], [9.834, 6.862, 15.823], [6.32, 4.811, 14.898], [1.63, 9.993, 15.208]]}, "structure_after_r2SCAN": {"cell_angstrom": [10.5, 10.5, 29.0], "elements": "O O Si O Si O Si O O O O Si O Si O O Si O O O O O O Si O O O O Si O O O Si Si Si O O Si O O Si O Si O O Si Si O O Si O Si Si O Si Si O O O O O O O O O O O Si O O Si Si O O Hf Hf O O O Hf Hf O O O O Hf Hf O Hf O Hf Hf O O O O O O O Hf Hf O O O O O O O O O Hf Hf O O O Hf Hf O O Hf O Hf O O O O Hf O Hf Hf O Hf Hf O O O O O Hf O Hf O O O O O O O La O O B La O O B La B O La O O O B", "tags": "00001100111011010101000000110000100001011011001110101111010001100100101011122122111212212221211121221111211112211212122221222111222112221212122111111111111111111111", "positions_angstrom": [[2.664, 7.051, 7.479], [5.564, 3.476, 7.95], [6.219, 0.589, 6.98], [2.446, 10.055, 8.89], [6.436, 1.871, 12.247], [7.093, 9.73, 9.936], [6.163, 3.412, 6.45], [1.375, 8.033, 5.446], [7.45, 8.462, 12.209], [6.798, 7.059, 10.084], [-0.064, 8.055, 12.001], [8.824, 4.387, 7.268], [4.45, 6.275, 12.199], [7.76, 9.759, 13.114], [7.292, 1.156, 8.092], [2.386, 4.18, 12.29], [5.41, 6.345, 5.956], [3.722, 7.21, 9.754], [6.736, 7.254, 5.647], [0.21, 1.949, 12.025], [0.376, 8.959, 7.698], [8.032, 5.595, 7.948], [9.531, 3.603, 8.508], [0.558, 3.048, 8.53], [3.46, 4.846, 8.529], [6.916, 9.828, 6.246], [5.308, 2.662, 13.021], [6.273, 1.612, 10.6], [0.179, 8.973, 6.099], [4.008, 6.889, 5.262], [3.392, 2.081, 8.55], [5.607, 4.732, 5.632], [2.567, 3.17, 11.055], [7.649, 8.38, 6.438], [3.836, 6.4, 8.406], [9.908, 4.815, 6.127], [5.872, 1.86, 5.983], [1.254, 8.846, 12.564], [5.21, 6.528, 7.555], [1.16, 7.68, 9.79], [9.188, 1.471, 11.777], [7.77, 8.082, 8.048], [3.953, 7.52, 11.402], [9.352, 6.688, 9.898], [9.162, 8.438, 5.8], [3.307, 0.58, 7.928], [7.997, 6.815, 9.03], [1.103, 8.924, 14.163], [7.995, 2.439, 12.291], [0.934, 4.253, 6.022], [2.53, 1.654, 11.624], [4.21, 3.451, 8.814], [7.371, 0.808, 9.7], [6.542, 0.369, 12.985], [1.556, 8.728, 8.737], [6.576, 8.495, 10.861], [0.987, 2.714, 5.4], [4.059, 3.454, 10.431], [1.383, 4.032, 7.551], [1.86, 5.415, 5.388], [4.829, 0.07, 7.676], [1.339, 3.19, 9.925], [8.885, 1.187, 10.182], [2.594, 0.757, 6.473], [7.766, 3.491, 6.468], [9.057, 0.072, 12.569], [0.278, 0.039, 5.593], [2.464, 6.873, 5.859], [5.034, 8.728, 11.223], [0.528, 1.597, 7.782], [0.11, 6.945, 10.875], [1.073, 1.298, 6.252], [6.405, 7.363, 15.951], [4.63, 1.714, 17.548], [9.418, 5.211, 18.752], [2.308, 8.752, 22.8], [0.838, 8.755, 21.406], [9.855, 1.696, 17.437], [8.808, 8.763, 21.199], [2.31, 1.75, 22.799], [8.888, 8.595, 19.071], [6.206, 0.18, 15.965], [0.165, 4.893, 17.247], [1.162, 10.503, 23.22], [9.815, 10.48, 19.435], [2.309, 5.248, 22.797], [10.226, 3.501, 21.684], [4.835, 3.378, 19.575], [7.563, 5.253, 22.784], [3.607, 7.001, 23.169], [4.972, 7.002, 21.694], [3.267, 1.7, 19.098], [3.606, 10.501, 23.174], [6.99, 8.957, 18.628], [1.832, 8.905, 17.321], [0.401, 10.733, 15.547], [8.809, 1.752, 21.202], [7.168, 1.407, 18.266], [0.841, 5.251, 21.401], [4.97, 10.502, 21.696], [3.53, 5.375, 18.978], [4.633, 0.06, 19.571], [2.067, 10.507, 19.302], [2.296, 6.911, 19.105], [3.555, 8.756, 21.213], [7.884, 3.843, 18.519], [10.032, 7.006, 19.558], [4.572, 8.719, 17.59], [2.831, 5.38, 16.95], [6.084, 8.753, 21.4], [4.973, 3.501, 21.693], [1.794, 3.637, 16.893], [2.429, 3.62, 18.832], [6.086, 1.75, 21.407], [10.143, 3.507, 19.611], [10.228, 7.002, 21.682], [3.129, 8.7, 19.046], [8.859, 7.005, 23.152], [6.416, 10.5, 23.218], [7.561, 8.754, 22.785], [8.812, 5.254, 21.198], [6.032, 3.312, 17.918], [1.162, 3.502, 23.22], [8.858, 10.505, 23.162], [3.558, 1.749, 21.213], [2.031, 1.62, 17.364], [0.737, 10.565, 17.65], [5.337, 5.232, 17.779], [7.564, 1.751, 22.789], [10.224, 10.505, 21.686], [3.606, 3.498, 23.169], [8.331, 7.854, 15.93], [8.892, 1.991, 19.109], [6.086, 5.253, 21.399], [6.417, 3.506, 23.214], [1.165, 7.0, 23.215], [4.805, 7.037, 19.578], [8.857, 3.504, 23.155], [6.005, 7.164, 17.845], [3.558, 5.248, 21.213], [5.779, 10.414, 17.858], [0.84, 1.753, 21.404], [6.418, 7.004, 23.213], [8.154, 9.371, 14.594], [2.523, 10.766, 14.391], [8.08, 6.769, 17.968], [1.819, 5.948, 13.742], [6.228, 3.146, 15.888], [1.252, 6.961, 16.049], [8.384, 3.264, 14.94], [2.601, 8.17, 11.989], [1.629, 5.322, 12.599], [4.471, 4.933, 14.117], [0.782, 5.648, 11.495], [3.011, 3.316, 15.301], [7.17, 3.852, 15.01], [4.347, 1.41, 15.023], [1.312, 1.112, 11.887], [9.476, 9.069, 17.198], [8.403, 1.195, 15.701], [1.155, 10.274, 11.821], [9.667, 6.741, 15.289], [6.676, 4.915, 14.367], [1.365, 10.225, 14.751]]}, "run_times": ["melt and quench of 2 cells with the learned potential PET-MAD, 64 runs (164 atoms): 2,577 to 6,967 s each on 4 vCPUs (AMD EPYC, Intel Xeon).", "r²SCAN relaxation, 128 runs (164 atoms): 108 to 1,309 s each on 16 vCPUs (AMD EPYC, Intel Xeon).", "HSE06 single point, 4 runs (164 atoms): 462 to 639 s each on 16 vCPUs (AMD EPYC)."]}